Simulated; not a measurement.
{"formula": "Ti2FeCo3", "space_group": "R-3m", "property": "optical response and colour of a metal", "method": {"name": "r²SCAN", "program": "dft", "known_error": "In our tests on 21 metals, its reflectance near 633 nm missed the measured one by 4 percentage points in the median, but by 19 to 28 in copper, TiN and AuAl₂, and in an earlier test by 38 in VN."}, "notes": ["The spectrum is that of independent particles, without local fields or spin–orbit coupling. The free electrons' damping isn't calculated, but taken as 0.1 eV. The transitions between bands are smeared by 0.1 eV, and their lifetimes, which would smooth peaks and dips, are left out.", "A reflectance is a flat surface's at normal incidence, and the colour is that of its mirror reflection in daylight. They and ε are means over polarisations. The film is free-standing and has that mean ε, and the sunlight is AM1.5G. The sphere is far smaller than the wavelength, and a value for a range is a mean over photon energy. The dip is the lowest clear local minimum from 390 to 750 nm, and its place is only rough.", "These are the figures of the magnetic order that is given, and can change much with that order. The plasma energy and colour can be far off if the moments are false.", "The lowest plasmon is taken as the first energy at which ε₁ rises through zero with an ε₂ under 2, or under 5 if that zero is sharp. The strongest peak of energy loss can lie far higher. Over 8 eV ε₁ often grazes zero, so the plasmon can be many eV wide, and another zero could have counted. Its energy hasn't been tested against measurement.", "The remaining notes are on the crystal's structure and ground state.", "r²SCAN puts the magnetic metals Cr, Fe and Co too low in energy beside many of their compounds, so one that has been made can seem unstable, most of all where that element is among its competing phases.", "r²SCAN can give a metal moments that are too large, or that the real one lacks, and can choose the wrong order."], "values": {"unscreened_plasma_energy_of_free_electrons_eV": 3.51, "least_unscreened_plasma_energy_over_polarisations_eV": 3.45, "polarisation_of_plasmon_and_onset": "none, as they are those of the mean ε", "lowest_plasmon_eV": 9.68, "interband_onset_eV": null, "reflectance_percent": {"450 nm": 56, "550 nm": 56, "633 nm": 62, "650 nm": 62}, "permittivity_at_633_nm": {"ε1": -4.8, "ε2": 29}, "dip_in_reflectance": {"wavelength_nm": 520, "reflectance_percent": 54}, "interband_ε2": {"0.5 eV": 83, "0.75 eV": 59, "1 eV": 49, "1.25 eV": 45, "1.5 eV": 34, "2 eV": 27, "3 eV": 21, "5 eV": 7.9}, "plasmonic_quality_−ε1/ε2_at_633_nm": 0.17, "colour_CIELAB": {"L*": 81, "a*": 5, "b*": 1, "C*": 5}, "sunlight_absorbed_by_an_opaque_piece_percent": 37, "daylight_through_a_10_nm_film_percent": 19, "width_of_hyperbolic_range_eV": 0.0, "absorption_of_a_small_sphere_in_water_um2_per_um3": {"400 to 700 nm": 11, "700 to 1350 nm": 3.7}, "mean_interband_ε2_from_800_to_2500_nm": 52}, "structure": {"cell": {"a": 4.783, "c": 11.543}, "sites": [["Ti", "6c", 0, 0, 0.3746], ["Fe", "3a", 0, 0, 0], ["Co", "9d", 0.5, 0, 0.5]], "relaxed_in": "r²SCAN", "starting_structure": "a guess, made by putting other elements into another crystal's structure, and relaxing or resizing it with learned potentials"}, "ground_state": {"method": "r²SCAN", "program": "dft", "energy_above_hull_meV_per_atom": 109, "magnetic_order": "ferrimagnetic"}, "notes_on_the_results": {"notes": ["The free electrons' plasma energy is 3.51 eV (3.5 across c and 3.4 along c). The mean ε₁ first rises through zero at 0.89 eV, but with an ε₂ of 54 that is too damped to count as a plasmon. The lowest zero that is sharp, or has little loss, is the plasmon at 9.68 eV.", "The mean ε₂ of the transitions between bands is already over 1 at 0.3 eV, the lowest energy that is looked at, so no onset is given. A clear window, in which it stays under 1 just above the plasmon, is looked for only where the plasmon lies under 5 eV.", "The absorption of a small sphere of it in water has no strong, clear peak between 0.5 and 5 eV, but rises to 61 μm² per μm³ by 5 eV. The sphere's plasmon needs ε₁ near −3.5 and a small ε₂.", "From 0.77 eV to 0.97 eV, ε₁ is negative for one polarisation and positive for another, and that is the widest of several such stretches. But to count as hyperbolic it has to be larger in size than ε₂ in both, and no such range is 0.05 eV wide. Within that stretch it comes nearest at 0.83 eV, where ε is −4.1 + 59i across c and 3.7 + 52i along c."]}, "run_times": {"this_property": ["r²SCAN single point with independent-particle optics (6 atoms, 11×11×11 k-mesh, 105 bands, k·p interpolation between the k-points, spin-polarised): 2.6 min on 4 vCPUs (AMD EPYC)."]}}